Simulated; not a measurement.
{"formula": "SrMoO3(HAsO4)·H2O", "space_group": "C2/c", "property": "elastic stiffness", "method": {"name": "r²SCAN, from the stresses under strains of about 1% with the atoms relaxed, at 0 K", "program": "dft", "known_error": "In our tests of r²SCAN on semiconductors and insulators without moments, the bulk modulus was typically 6% from the measured one (167 crystals), and the shear modulus 4%, mostly too high (57)."}, "notes": ["The constants are the independent ones, in Voigt's notation, with x along a and y in the plane of a and b.", "The first three moduli are a polycrystal's, as Hill's means of Reuss's and Voigt's bounds, and they give the sound speeds and the Debye temperature. The hydrostatic bulk modulus is a single crystal's, in the limit of zero pressure. The minimum conductivity is Cahill's estimate of what vibrations alone would carry in the same solid fully disordered, at high temperature, and isn't the crystal's.", "An elastically stable crystal can still have unstable vibrations.", "The remaining notes are on the crystal's structure and ground state.", "In a wide-gap oxide of Ti, V, Nb, Ta, Mo or W, the gap in r²SCAN is typically 0 to 15% below the measured edge of absorption, by our tests."], "caution": "Some of these results are doubtful; see the notes after them.", "values": {"bulk_modulus_GPa": 42.8, "shear_modulus_GPa": 11.7, "young_modulus_GPa": 32.3, "poisson_ratio": 0.37, "elastically_stable": true, "elastic_constants_GPa": {"C11": 63.4, "C12": 18.2, "C13": 23.3, "C22": 93.1, "C23": 43.7, "C33": 71.3, "C44": 19.6, "C55": 20.1, "C66": 4.8, "C15": 2.2, "C25": -8.4, "C35": -7.0, "C46": -8.0}, "density_g_per_cm3": 3.79, "hydrostatic_bulk_modulus_GPa": 41.4, "bulk_modulus_bounds_GPa": [41.4, 44.2], "shear_modulus_bounds_GPa": [5.1, 18.4], "universal_anisotropy_index": 13, "bulk_over_shear_modulus": 3.65, "young_moduli_along_x_y_z_GPa": [54.4, 65.0, 46.3], "linear_compressibilities_along_x_y_z_per_TPa": [11.4, 5.38, 7.35], "longitudinal_sound_speed_km_per_s": 3.93, "transverse_sound_speed_km_per_s": 1.76, "mean_sound_speed_km_per_s": 1.99, "debye_temperature_K": 257, "minimum_lattice_thermal_conductivity_W_per_m_K": 0.78}, "structure": {"cell": {"a": 15.667, "b": 9.981, "c": 9.781, "beta": 116.8}, "sites": [["Sr", "8f", 0.0947, 0.2163, 0.1214], ["Mo", "8f", 0.1473, 0.3956, 0.7683], ["H", "8f", 0.0672, 0.1386, 0.6683], ["H", "8f", 0.1187, 0.2668, 0.4558], ["H", "8f", 0.1306, 0.1139, 0.4606], ["As", "8f", 0.2049, 0.0671, 0.8529], ["O", "8f", 0.0594, 0.3093, 0.6111], ["O", "8f", 0.0859, 0.0468, 0.7088], ["O", "8f", 0.0936, 0.1871, 0.3939], ["O", "8f", 0.124, 0.3435, 0.9175], ["O", "8f", 0.113, 0.4376, 0.2421], ["O", "8f", 0.2006, 0.0551, 1.0213], ["O", "8f", 0.2357, 0.2113, 0.8006], ["O", "8f", 0.2562, 0.0721, 0.3267]], "relaxed_in": "r²SCAN", "starting_structure": "a calculated one from the Materials Project"}, "ground_state": {"method": "r²SCAN", "program": "dft", "energy_above_hull_meV_per_atom": 44, "magnetic_order": "none"}, "notes_on_the_results": {"notes": ["The crystal is so anisotropic that its polycrystal's shear modulus, and what follows from that, is only a rough guide.", "Its softest strain costs so little that a small error could make it unstable, so the shear modulus, and all that follows from that, is rough.", "The remaining notes are on the crystal's structure and ground state.", "The crystal's relaxation moved far from the starting structure."]}, "run_times": {"this_property": ["r²SCAN relaxation in a fixed cell for the elastic constants, 9 runs (56 atoms, 30 k-points): from 55 s (10 steps) to 4.0 min (8 steps) on 16 vCPUs, summing to 20 min."]}}